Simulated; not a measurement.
{"formula": "NiTi3S6", "space_group": "P-31c", "property": "magnetocrystalline anisotropy and orbital moments", "method": {"name": "r²SCAN with spin–orbit coupling, in the projected form, by second variation, summed by tetrahedra, without the spins' canting", "program": "dft", "known_error": "On 20 ferromagnetic metals in our tests, given their measured structures and orders, it had the measured easy direction for 16 and the anisotropy constant within a factor of two for 10, but another order can reverse its sign. r²SCAN has no unique form for spins that can tilt. On 60 random magnets with small cells, in the DFT code but with smearing, older PAW data and coarser k-meshes, the spin–orbit part in its multicollinear form, which we trust less, differed from the projected form's by a median of 21%, and had the other sign for 6."}, "notes": ["The anisotropy is for 0 K, and includes the dipolar energy. We haven't tested the orbital moments against measurements.", "An element's sites are numbered as they come in the structure.", "The remaining notes are on the crystal's structure and ground state.", "Without a U, r²SCAN can turn an insulating sulfide or selenide with moments into a metal, as r²SCAN did GaV₄S₈ in our tests, though most such metals had no gap in HSE06 either.", "r²SCAN can give a metal moments that are too large, or that the real one lacks, and can choose the wrong order."], "structure": {"cell": {"a": 5.899, "c": 11.382}, "sites": [["Ni", "2c", "1/3", "2/3", 0.25], ["Ti", "2b", 0, 0, 0], ["Ti", "4f", "1/3", "2/3", 0.5069], ["S", "12i", 0.0063, 0.337, 0.1262]], "relaxed_in": "r²SCAN", "starting_structure": "a calculated one from the Materials Project"}, "values": {"anisotropy_constant_MJ_per_m3": 0.012, "anisotropy_energy_meV_per_magnetic_atom": 0.012, "easy_axis": "c", "direction_is_clear_of_the_k_point_error": true, "orbital_moments_μB": {"spins along c": {"Ni": 0.066, "Ti1": -0.004, "Ti2": -0.003}, "spins along [1 −1 0]": {"Ni": 0.06, "Ti1": -0.005, "Ti2": -0.002}}}, "ground_state": {"method": "r²SCAN", "program": "dft", "energy_above_hull_meV_per_atom": 0, "magnetic_order": "ferrimagnetic"}, "notes_on_the_results": {"notes": ["Spin–orbit coupling is added to the collinear state by second variation. In r²SCAN the spin moments within atomic spheres are Ni 0.97, Ti1 −0.33, Ti2 −0.22, S 0.05 μB. The magnetic atoms are taken to be those of Ni.", "The easy axis is c. Spins at right angles to it, along [1 −1 0], cost 0.0124 meV per magnetic atom more, so K = 0.0116 MJ/m³, to within about 0.0007 from the k-points and how they are summed.", "In meV per magnetic atom, the energy along [1 −1 0] less that along c is made of +0.0187 from spin–orbit coupling in second variation with smearing, −0.0014 from removing the smearing and −0.0049 from the dipolar fields between the atoms (without a sample's shape). Half the change in each element's spin–orbit energy is Ni +0.0060, Ti +0.0097, S +0.0037. That splits what two elements cause together equally between them, and would add up to the first part if second order were exact.", "Orbital moments are means over a site's atoms, projected on orthogonalised (Löwdin) atomic orbitals, in second variation, and positive where parallel to the atom's spin.", "The dipolar part is summed over the spin density of the run without spin–orbit coupling. It leaves out each atom's field on itself, taking an atom to be all the points that lie nearest to it. With touching spheres as the atoms, it would be −0.0048 meV per magnetic atom, in place of −0.0049.", "In its projected form, r²SCAN sees the spin density only along the direction that is being tested, so a tilt of the spins away from that direction has no exchange field. Symmetry lets the spins cant when they lie along some of these directions. The projected form leaves out the energy of that canting, which can exceed the whole anisotropy, and reverse its sign.", "The finest k-mesh has 1,568 points. The directions' energies are summed on it by tetrahedra, which have no smearing but converge more slowly with the k-mesh. The density, the spin and orbital moments and the elements' shares have a Gaussian smearing of 0.1 eV. The PAW data and the cutoff, of 528 eV, are the defaults of the DFT code."]}, "run_times": {"this_property": ["r²SCAN single point (20 atoms, 196 k-points, spin-polarised): 26 s on 8 vCPUs (Intel Xeon).", "NumPy and SciPy, dipolar sum over the spin density: 11 s on 8 vCPUs (Intel Xeon).", "r²SCAN single point with force-theorem magnetic anisotropy, continued from the converged state (20 atoms, 196 k-points, 1,568-point k-mesh for the non-self-consistent bands, spin-polarised): 3.9 min on 8 vCPUs (Intel Xeon).", "Together these used 36 vCPU-minutes."]}}